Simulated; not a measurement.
{"formula": "AgInF5", "space_group": "Immm", "property": "relaxed structure and formation energy", "method": {"name": "r²SCAN", "program": "dft", "known_error": "On oxides and halides in our tests, it missed measured formation enthalpies by 0.07 eV per atom and volumes by 1% on average. Its competing phases and elements may have used any of our builds. Put on one zero, their energies agreed within 0.13 meV per atom in nine of ten, but about one magnetic run in fifty ended in another state."}, "notes": ["A learned potential took the relaxation's first steps, and DFT finished it. No distortion of lower symmetry was looked for, except any that an order of spins or orbitals brings, so the crystal may be unstable against one.", "The hull is built from a list of measured and predicted phases of these elements, in the same method. Most of those were relaxed by a learned potential and then loosely by DFT, which in a few left the potential's cell as it was.", "In our tests the cohesive energies of 22 transition metals missed by 0.4 eV per atom on average, and a compound carries its elements' errors in proportion.", "A label such as F1 counts that element's sites, in the structure's order.", "The formation energy is relative to fcc Ag, tetragonal In and F₂ molecules.", "Our list of phases has no other structure of this formula, so none was compared.", "Its gap is called direct or indirect in the zone of the magnetic cell, which is twice as large as the crystal's primitive cell and folds its bands.", "r²SCAN can choose the wrong magnetic order, or give one to a crystal that really has none."], "caution": "Some of these results are doubtful; see the notes after them.", "values": {"formation_energy_eV_per_atom": -2.098, "energy_above_hull_meV_per_atom": 74, "cohesive_energy_eV_per_atom": 3.48, "band_gap_eV": 0.92, "gap_is_direct": true, "least_direct_gap_eV": 0.92, "density_g_per_cm3": 4.71, "volume_Å3_per_atom": 16.01, "magnetic_order": "antiferromagnetic", "kind_of_order_is_decided_in_this_method": true, "net_moment_μB_per_formula_unit": 0.0, "dimensions_of_bonding": 3, "is_polar": false, "nearest_neighbours_Å": {"Ag–F": 2.02, "In–F": 2.04}, "neighbours": {"Ag": "6 F (2 at 2.02 and 4 at 2.42 Å, the nearest two 180° apart)", "In": "6 F (2 at 2.04, 2 at 2.05 and 2 at 2.08 Å) [InF₆ octahedron]", "F1": "2 In at 2.04 Å (180° apart)", "F2": "1 In at 2.05 Å and 2 Ag at 2.42 Å", "F3": "1 Ag at 2.02 Å and 1 In at 2.08 Å (Ag–F–In 180°)"}, "shortest_distances_of_other_pairs_Å": {"Ag–In": 3.92}, "lowest_mixture_of_other_formulas": [{"formula": "InF3", "space_group": "R-3c", "share_of_atoms": 0.571, "formation_energy_eV_per_atom": -2.804, "structure_is_from": "the Materials Project"}, {"formula": "AgF2", "space_group": "Pbca", "share_of_atoms": 0.429, "formation_energy_eV_per_atom": -1.328, "structure_is_from": "the Materials Project"}], "energy_above_that_mixture_meV_per_atom": 74}, "structure": {"cell": {"a": 4.082, "b": 6.689, "c": 8.209}, "sites": [["Ag", "2a", 0, 0, 0], ["In", "2c", 0.5, 0.5, 0], ["F", "2d", 0.5, 0, 0.5], ["F", "4h", 0, 0.307, 0.5], ["F", "4i", 0, 0, 0.2462]], "relaxed_in": "r²SCAN", "before_relaxation": {"source": "a calculated one from the Alexandria database", "space_group": "Immm", "cell": {"a": 4.144, "b": 6.839, "c": 8.335}, "sites": [["Ag", "2a", 0, 0, 0], ["In", "2c", 0.5, 0.5, 0], ["F", "2d", 0.5, 0, 0.5], ["F", "4h", 0, 0.305, 0.5], ["F", "4i", 0, 0, 0.2469]]}}, "notes_on_the_results": {"notes": ["Through its 6 F, Ag shares edges with 2 Ag, and corners with 6 In. Through its 6 F, In shares corners with 6 Ag and 2 In (In–F–In 180°).", "Without a U, the gap in r²SCAN of a compound with moments on an open d shell can be several times too narrow."]}, "run_times": {"relaxation_and_ground_state": ["The learned potential PET-MAD, first guess at the structure, which DFT may not use (7 atoms): 18 s on 4 vCPUs (AMD EPYC).", "r²SCAN single point, 6 runs: from 5 s (7 atoms, 192 k-points, light settings) to 14 s (7 atoms, 360 k-points, spin-polarised) on 4 vCPUs (AMD EPYC), summing to 56 s.", "r²SCAN single point, 4 runs (14 atoms, spin-polarised): from 5 s (96 k-points, light settings) to 10 s (180 k-points) on 16 vCPUs (AMD EPYC), summing to 27 s.", "r²SCAN relaxation (7 atoms, 192 k-points, spin-polarised, 5 steps): 8 s on 16 vCPUs (AMD EPYC).", "r²SCAN single point with band energies, 2 runs (14 atoms, 180 k-points, spin-polarised): 13 s (bands at 33 k-points) and 21 s (bands at 160 k-points) on 16 vCPUs (AMD EPYC).", "Together these used 23 vCPU-minutes."]}}